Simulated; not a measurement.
{"formula": "TlH2PO3", "space_group": "Pna2_1", "property": "electronic permittivity and Born charges", "method": {"name": "HSE06 perturbation theory, with the ions held, on the structure from r²SCAN", "program": "dft", "known_error": "In our tests of HSE06 on 19 crystals without moments, the electronic permittivity was typically 2% from the measured one, and at worst 35% too low, but no tested crystal was molecular or hydrogen-bonded."}, "notes": ["The indices and the reflectance, at normal incidence, hold well below the gap and above the vibrations, and the polarisability is by Clausius and Mossotti's relation. A single permittivity is a mean over directions, and the single index and the reflectance follow from the mean electronic permittivity. The principal indices are listed lowest first, and the birefringence is their spread.", "Tensors have x along a and y in the plane of a and b, and a Born tensor is that of the atom at its site's listed position, with a row for each direction of the field. An element's sites are numbered in the structure's order.", "The structure's stability wasn't tested in HSE06.", "The values leave out spin–orbit coupling.", "The remaining notes are on the crystal's structure and ground state.", "The gap in r²SCAN is typically 20 to 30% too narrow, by our tests.", "With spin–orbit coupling a gap in r²SCAN is usually too narrow, so it needn't be nearer the real one than the gap without."], "caution": "Some of these results are doubtful; see the notes after them.", "structure": {"cell": {"a": 6.655, "b": 6.842, "c": 8.879}, "sites": [["Tl", "4a", 0.0079, 0.0556, 0], ["H", "4a", 0.0543, 0.3917, 0.3688], ["H", "4a", 0.2186, 0.6969, 0.2185], ["P", "4a", 0.0333, 0.5091, 0.747], ["O", "4a", 0.1334, 0.6535, 0.6438], ["O", "4a", 0.1491, 0.5885, 0.1606], ["O", "4a", 0.1671, 0.3507, 0.8133]], "relaxed_in": "r²SCAN", "starting_structure": "a calculated one from the Materials Cloud three-dimensional crystals database, as copied in the data set Massive Atomic Diversity"}, "values": {"electronic_permittivity": 2.9, "refractive_index": 1.7, "principal_refractive_indices": [1.689, 1.704, 1.712], "birefringence": 0.024, "reflectance_below_the_gap": 0.067, "electronic_polarisability_Å3_per_formula_unit": 9.34, "electronic_permittivity_tensor": [[2.9, 0, 0], [0, 2.93, 0], [0, 0, 2.85]], "born_charges_e": [{"site": "Tl", "mean": 1.71, "tensor": [[1.91, 0.01, 0.07], [0, 1.68, 0.07], [0.04, 0.08, 1.52]]}, {"site": "H1", "mean": -0.29, "tensor": [[-0.29, 0.03, -0.08], [0.04, -0.27, 0.05], [-0.1, 0.03, -0.3]]}, {"site": "H2", "mean": 0.86, "tensor": [[0.85, 0.65, 0.48], [0.53, 1.19, 0.53], [0.25, 0.32, 0.55]]}, {"site": "P", "mean": 3.08, "tensor": [[3.16, 0.22, 0.44], [0.29, 3.24, -0.73], [0.23, -0.94, 2.84]]}, {"site": "O1", "mean": -1.8, "tensor": [[-1.61, -0.02, 0.4], [-0.1, -1.99, 0.92], [0.44, 0.87, -1.8]]}, {"site": "O2", "mean": -1.64, "tensor": [[-2.08, -0.72, 0.37], [-0.58, -1.61, -0.06], [0.35, -0.04, -1.23]]}, {"site": "O3", "mean": -1.92, "tensor": [[-1.95, 0.62, -0.24], [0.57, -2.24, 0.36], [-0.33, 0.58, -1.57]]}]}, "ground_state": {"method": "r²SCAN", "program": "dft", "energy_above_hull_meV_per_atom": 9, "magnetic_order": "none"}, "notes_on_the_results": {"notes": ["Those differ slightly, which adds to the error of any difference between the runs, and can by itself fail a check.", "The field's k-mesh was a little too coarse. So HSE06's response is corrected by two thirds of the change that r²SCAN shows from that mesh to a converged one, since HSE06's electronic permittivity changed by about that share in our tests. Uncorrected, the mean electronic permittivity is 2.88."]}, "run_times": {"this_property": ["HSE06 single point (28 atoms, 8 k-points): 15 s on 16 vCPUs (AMD EPYC).", "HSE06 DFPT permittivity and Born charges with their ground state (28 atoms, 8 k-points): 11 min on 16 vCPUs (AMD EPYC).", "r²SCAN DFPT permittivity and Born charges with their ground state (28 atoms, 8 k-points): 51 s on 16 vCPUs (AMD EPYC).", "r²SCAN DFPT permittivity and Born charges with their ground state (28 atoms, 24 k-points, further k-points of its own for the field's response): 20 s on 16 vCPUs (AMD EPYC).", "Together these used 3.2 vCPU-hours."]}}